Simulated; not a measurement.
{"formula": "SiC", "space_group": "R3m", "property": "point defect", "of": {"defect": "P on C's site", "site": ["C", "3a", 0, 0, 0.131]}, "method": {"name": "DD-RSH-CAM supercell at one k-point, with the atoms held where r²SCAN left them after a search in PBEsol, and corrected for its size", "program": "VASP 6.6.1, with our DFT code for the band gap and the permittivities, and pydefect 0.10.1 for the correction", "known_error": "Seventeen donors' levels were 0.19 eV from measured ones on average, but the six deeper than 0.1 eV were 0.4 off and the worst 1.7."}, "notes": ["The remaining notes are on the crystal's structure and ground state.", "The gap in r²SCAN is typically 20 to 30% too narrow, by our tests."], "caution": "Some of these results are doubtful; see the notes after them.", "values": {"stable_charges": null, "transition_levels": null}, "structure": {"cell": {"a": 3.079, "c": 52.864}, "sites": [["Si", "3a", 0, 0, 0], ["Si", "3a", 0, 0, 0.0953], ["Si", "3a", 0, 0, 0.2381], ["Si", "3a", 0, 0, 0.381], ["Si", "3a", 0, 0, 0.5238], ["Si", "3a", 0, 0, 0.6191], ["Si", "3a", 0, 0, 0.8095], ["C", "3a", 0, 0, 0.0357], ["C", "3a", 0, 0, 0.131], ["C", "3a", 0, 0, 0.2739], ["C", "3a", 0, 0, 0.4168], ["C", "3a", 0, 0, 0.5595], ["C", "3a", 0, 0, 0.6548], ["C", "3a", 0, 0, 0.8453]], "relaxed_in": "r²SCAN", "starting_structure": "a calculated one from the Materials Project"}, "ground_state": {"method": "r²SCAN", "program": "our DFT code", "energy_above_hull_meV_per_atom": 0, "magnetic_order": "none"}, "notes_on_the_results": {"notes": ["Charges from +1 to −1 were calculated, in a supercell of 126 atoms whose images lie 9.2 Å apart. There, at one mean-value k-point, away from Γ, VASP relaxed twelve defect structures with PBEsol, and then, with r²SCAN, the best at each charge that the defect held. A relaxation stops, often at its first step in the second functional, once it is predicted to gain under 4 meV more in the first or 8 meV in the second, and that gain is counted. One that runs out of steps may have up to 50 meV left. The size correction (after Kumagai and Oba) uses a static permittivity of 9.8 to 10.2 by axis. Of three sites it is on the one that is lowest at a charge of +1, by 0.06 and 0.09 eV in PBEsol. Its other charges were started only there, and on another site its levels may differ. Of the seven sites that C has, only three were calculated.", "VASP then ran DD-RSH-CAM on two of the defect's structures and on the perfect cell, with the atoms held. Those are the states that were stable in r²SCAN or might become so, and the hybrid hasn't tested any other charge. The valence-band top is the perfect cell's highest level, moved by r²SCAN's step from its k-point to the true top, and the gap of 3.0 eV is DD-RSH-CAM's by our DFT code. DD-RSH-CAM's share of exact exchange falls from 100% at short range to 15% at long range, which is the inverse of the crystal's electronic permittivity, and is half way between at 0.3 Å.", "Its levels in DD-RSH-CAM aren't settled, since at a charge of 0 a carrier has a wide orbital, which in so small a cell gains up to 0.2 eV too much by exchange with itself.", "Counting from the valence-band top, the study from r²SCAN's energies, in HSE06's gap of 2.7 eV, has (+1/0) shallow, about 0.069 eV from the conduction-band bottom by a hydrogen-like model.", "These further numbers aren't settled. By DD-RSH-CAM's own states, at +1 and 0, (+1/0) lies 0.13 eV below the conduction-band bottom. The energy of so spread an electron depends on the cell. At its one k-point, the perfect crystal's lowest empty level lies 0.54 eV above the conduction-band bottom, and the electron gains up to 0.25 eV by exchange with itself."]}, "run_times": {"this_property": ["Our DFT code, r²SCAN DFPT permittivity and Born charges with their ground state (14 atoms, 64 k-points, further k-points of its own for the field's response): 12 s on 16 vCPUs (AMD EPYC).", "Our DFT code, RPA@r²SCAN dielectric matrix at one q-point with its ground state (14 atoms, 16 k-points, 1,298 empty bands, 150 eV screening cutoff): 26 s on 16 vCPUs (AMD EPYC).", "Our DFT code, DD-RSH-CAM single point (14 atoms, 64 k-points): 18 s on 16 vCPUs (AMD EPYC).", "Our DFT code, DD-RSH-CAM's screened stand-in single point with band energies (14 atoms, 64 k-points, bands at 1 k-point): 25 s on 16 vCPUs (AMD EPYC).", "Our DFT code, r²SCAN single point (14 atoms, 64 k-points): 6 s on 4 vCPUs (AMD EPYC).", "Our DFT code, HSE06 single point with band energies (14 atoms, 64 k-points, bands at 1 k-point): 23 s on 16 vCPUs (AMD EPYC).", "Our DFT code, r²SCAN single point with band energies (14 atoms, 169 k-points, bands at 4 k-points): 10 s on 4 vCPUs (AMD EPYC).", "Our DFT code, r²SCAN DFPT Γ-point phonons, permittivity and Born charges with their ground state (14 atoms, 64 k-points, further k-points of its own for the field's response): 23 s on 16 vCPUs (AMD EPYC).", "pydefect, finite-size charge corrections, 12 runs: 2 to 4 s each on 4 vCPUs, summing to 35 s.", "Its runs, timed or not, include those on the perfect crystal, and the semilocal search for the defect's structures."]}}